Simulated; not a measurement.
{"formula": "Ba2PtInO6", "space_group": "R-3m", "property": "core-level shift in X-ray photoemission", "of": {"line": "Ba 3d", "reference": "barium, in space group 229"}, "method": {"name": "r²SCAN without spin–orbit coupling, with a core electron lifted to the Fermi level on one atom in a supercell of 80 atoms, and the valence electrons relaxed (ΔSCF). Our own script subtracts the reference crystal's result", "program": "VASP 6.6.1", "known_error": "Our only tests on magnets were ten lines of Fe, Co, Ni, NiO, Co₃Sn₂S₂, CuBi₂O₄ and VN (to which r²SCAN gives moments), of which divalent Cu's lay 1.5 eV below the measured one, and the others from 0.7 below to 0.4 above, while in ionic oxides without moments most lines were about 1 eV too high."}, "notes": ["The sites of Ba are numbered as the structure lists them, and a value without a site is the mean over its atoms.", "A positive shift is a higher binding energy than the reference's. The initial-state part is from the level's depth in the ground state, and the screening part is positive where the hole is screened less well than in the reference. Satellites, vibrations and surfaces are left out.", "The level's depth is from the crystal's own cell, and the screening part from two runs of the supercell with the same settings, with the hole and without. There the hole's atom is a species of its own, and the others may have softer PAW files.", "The reference was calculated at its measured structure.", "The remaining notes are on the crystal's structure and ground state.", "Without a U, r²SCAN can turn an insulating oxide or halide with moments into a metal.", "The magnetic orders were compared without spin–orbit coupling, which is strong on Pt, and can change which is lowest.", "r²SCAN can give a metal moments that are too large, or that the real one lacks, and can choose the wrong order."], "caution": "Some of these results are doubtful; see the notes after them.", "structure": {"cell": {"a": 5.875, "c": 29.692}, "sites": [["Ba", "6c", 0, 0, 0.1313], ["Ba", "6c", 0, 0, 0.2854], ["Pt", "3a", 0, 0, 0], ["Pt", "3b", 0, 0, 0.5], ["In", "6c", 0, 0, 0.4074], ["O", "18h", 0.156, 0.844, 0.4587], ["O", "18h", 0.1573, 0.8427, 0.0384]], "relaxed_in": "r²SCAN", "starting_structure": "a calculated one from the Alexandria database"}, "values": {"binding_energy_from_the_fermi_level_eV": 778.51, "binding_energy_shift_eV": -1.99, "initial_state_part_eV": -3.36, "screening_part_eV": 1.37, "binding_energy_from_the_fermi_level_by_site_eV": {"Ba1": 778.41, "Ba2": 778.61}, "binding_energy_shift_by_site_eV": {"Ba1": -2.09, "Ba2": -1.89}, "initial_state_part_by_site_eV": {"Ba1": -3.47, "Ba2": -3.25}, "screening_part_by_site_eV": {"Ba1": 1.38, "Ba2": 1.36}, "counted_from": "the Fermi level", "reference_counted_from": "the Fermi level"}, "ground_state": {"method": "r²SCAN", "program": "our DFT code", "energy_above_hull_meV_per_atom": 35, "magnetic_order": "ferromagnetic"}, "notes_on_the_results": {"notes": ["The spins were started in the crystal's ferromagnetic order. The reference, barium, is calculated with no moments allowed, so any shift includes what the moments themselves do.", "A magnetic oxide or halide that has no gap here may be a false metal, whose orbitals can rearrange throughout the supercell once the hole lowers the symmetry, and so make the hole too cheap. A cell of 20 atoms gives the same cost within 0.1 eV, which shows no sign of such a rearrangement. It doesn't tell whether the real crystal has a gap.", "The remaining notes are on the crystal's structure and ground state.", "The Pt ions lie on a symmetry axis and, by a rough count from the net moment, may have their d level partly filled. Uniform strains that split it led to no clearly lower state, but no run started from a Jahn–Teller distortion that alternates from ion to ion. So r²SCAN could have missed a gap that needs such a distortion, or an order of the orbitals or charges.", "Spin–orbit coupling takes the ground state's density of states at the Fermi level from 0.48 to 0.33 per eV per atom.", "Spin–orbit coupling takes the ground state's largest spin moment from 0.39 to 0.26 μB."]}, "run_times": {"this_property": ["VASP, r²SCAN ground state with its core levels, 2 runs: 29 s (1 atom, 15×15×15 k-mesh) and 13 min (20 atoms, 338 k-points, spin-polarised) on 16 vCPUs.", "VASP, r²SCAN ΔSCF core-level binding energy from a ground state and a core-hole run, 5 runs: from 4.5 min (20 atoms, 108 k-points, spin-polarised) to 47 min (80 atoms, 3×3×3 k-mesh, spin-polarised) on 16 vCPUs, summing to 1.8 h.", "Together these used 32 vCPU-hours.", "Its runs, timed or not, include those on its reference."]}}